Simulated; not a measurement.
{"formula": "C6H6NO6P", "space_group": "P2_1", "property": "electric field gradients and quadrupole couplings", "method": {"name": "r²SCAN+rVV10", "program": "dft", "known_error": "In our tests on 74 crystals, 83 quadrupole couplings of various elements lay typically 10% from the measured ones, and within 25% four times in five, though small ones can be far off."}, "notes": ["The gradients are for atoms at rest. Vzz is the tensor's principal value of largest size. A coupling is the size of eQVzz/h, for the isotope's tabulated quadrupole moment Q (Stone, IAEA, INDC(NDS)-0833, 2021). A site's number counts its element's sites in the structure's order.", "Our tests had no ²H, and no ¹⁴N in a molecule. Where water or a CH₃, NH₃ or NH₄ group turns, a measured coupling is an average, and can be far smaller.", "The remaining notes are on the crystal's structure and ground state.", "In a crystal of molecules, the gap in r²SCAN+rVV10 was typically 35 to 45% narrower than by G₀W₀ in our tests."], "structure": {"cell": {"a": 5.302, "b": 6.157, "c": 12.225, "beta": 103.23}, "sites": [["C", "2a", -0.0024, -0.0005, 0.3417], ["C", "2a", 0.0925, 0.8004, 0.385], ["C", "2a", 0.1045, 0.0964, 0.2602], ["C", "2a", 0.2917, 0.7052, 0.3453], ["C", "2a", 0.3018, 1, 0.2195], ["C", "2a", 0.3957, 0.8001, 0.2625], ["H", "2a", 0.0142, 0.7209, 0.4487], ["H", "2a", 0.1558, 0.5814, 0.6294], ["H", "2a", 0.18, 0.2056, 0.948], ["H", "2a", 0.2501, 0.5843, 0.9937], ["H", "2a", 0.3864, 0.0829, 0.1584], ["H", "2a", 0.4492, 0.2202, 0.7658], ["P", "2a", 0.0813, 0.8719, 0.9016], ["O", "2a", 0.0145, 0.3028, 0.2256], ["O", "2a", 0.1325, 0.3752, 0.0363], ["O", "2a", 0.1991, 0.0963, 0.8888], ["O", "2a", 0.3051, 0.7161, 0.9563], ["O", "2a", 0.3057, 0.4151, 0.4658], ["O", "2a", 0.419, 0.921, 0.6403], ["N", "2a", 0.4003, 0.5002, 0.3937]], "relaxed_in": "r²SCAN+rVV10", "starting_structure": "a measured one from the Crystallography Open Database"}, "values": {"sites": {"C1": {"Vzz_1e21_V_per_m2": 2.74, "asymmetry": 0.27}, "C2": {"Vzz_1e21_V_per_m2": 3.49, "asymmetry": 0.25}, "C3": {"Vzz_1e21_V_per_m2": -4.21, "asymmetry": 0.57}, "C4": {"Vzz_1e21_V_per_m2": -2.94, "asymmetry": 0.76}, "C5": {"Vzz_1e21_V_per_m2": 2.39, "asymmetry": 0.24}, "C6": {"Vzz_1e21_V_per_m2": 3.36, "asymmetry": 0.25}, "H1": {"Vzz_1e21_V_per_m2": 2.88, "asymmetry": 0.04, "isotope": "2H", "quadrupole_coupling_size_MHz": 0.199, "highest_NQR_line_MHz": 0.151}, "H2": {"Vzz_1e21_V_per_m2": 2.79, "asymmetry": 0.04, "isotope": "2H", "quadrupole_coupling_size_MHz": 0.193, "highest_NQR_line_MHz": 0.147}, "H3": {"Vzz_1e21_V_per_m2": 2.48, "asymmetry": 0.15, "isotope": "2H", "quadrupole_coupling_size_MHz": 0.171, "highest_NQR_line_MHz": 0.135}, "H4": {"Vzz_1e21_V_per_m2": 2.55, "asymmetry": 0.11, "isotope": "2H", "quadrupole_coupling_size_MHz": 0.176, "highest_NQR_line_MHz": 0.137}, "H5": {"Vzz_1e21_V_per_m2": 2.81, "asymmetry": 0.07, "isotope": "2H", "quadrupole_coupling_size_MHz": 0.194, "highest_NQR_line_MHz": 0.149}, "H6": {"Vzz_1e21_V_per_m2": 2.8, "asymmetry": 0.04, "isotope": "2H", "quadrupole_coupling_size_MHz": 0.194, "highest_NQR_line_MHz": 0.147}, "P": {"Vzz_1e21_V_per_m2": 2.66, "asymmetry": 0.51}, "O1": {"Vzz_1e21_V_per_m2": 15.8, "asymmetry": 0.65, "isotope": "17O", "quadrupole_coupling_size_MHz": 9.79, "highest_NQR_line_MHz": 2.75}, "O2": {"Vzz_1e21_V_per_m2": 8.49, "asymmetry": 0.42, "isotope": "17O", "quadrupole_coupling_size_MHz": 5.25, "highest_NQR_line_MHz": 1.53}, "O3": {"Vzz_1e21_V_per_m2": 11.8, "asymmetry": 0.74, "isotope": "17O", "quadrupole_coupling_size_MHz": 7.3, "highest_NQR_line_MHz": 2.01}, "O4": {"Vzz_1e21_V_per_m2": 11.6, "asymmetry": 0.73, "isotope": "17O", "quadrupole_coupling_size_MHz": 7.17, "highest_NQR_line_MHz": 1.98}, "O5": {"Vzz_1e21_V_per_m2": -22.3, "asymmetry": 0.66, "isotope": "17O", "quadrupole_coupling_size_MHz": 13.8, "highest_NQR_line_MHz": 3.86}, "O6": {"Vzz_1e21_V_per_m2": -22.2, "asymmetry": 0.67, "isotope": "17O", "quadrupole_coupling_size_MHz": 13.8, "highest_NQR_line_MHz": 3.85}, "N": {"Vzz_1e21_V_per_m2": -2.45, "asymmetry": 0.09, "Vzz_axis": "at 61° to its shortest bond (to O)", "isotope": "14N", "quadrupole_coupling_size_MHz": 1.21, "highest_NQR_line_MHz": 0.937}}}, "ground_state": {"method": "r²SCAN+rVV10", "program": "dft", "energy_above_hull_meV_per_atom": 345, "magnetic_order": "none"}, "notes_on_the_results": {"notes": ["Among the atoms of N, Vzz lies along 2 different directions.", "By Löwdin's projections, N's p orbital along the axis of Vzz holds 1.13 electrons, and the two across it 1.06 each on average. These counts move charge from anions to cations, so they compare only between sites with like neighbours, and to about 0.03 electron. In our tests an imbalance of under 0.2 electron followed the gradient poorly."]}, "run_times": {"this_property": ["r²SCAN+rVV10 single point with electric field gradients (40 atoms, 96 k-points): 19 s on 16 vCPUs (AMD EPYC).", "r²SCAN+rVV10 single point (40 atoms, 96 k-points): 26 s on 16 vCPUs (AMD EPYC).", "Together these used 12 vCPU-minutes."]}}